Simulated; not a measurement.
{"formula": "Ca4Al6O12S", "space_group": "I-43m", "property": "Raman spectrum", "method": {"name": "harmonic modes at Γ, from force constants, Born charges and Raman tensors by perturbation theory in r²SCAN, with Placzek's formula for a powder's areas at 532 nm and 300 K, off resonance", "program": "The DFT code, with our own scripts for the modes, their symmetries and their areas", "known_error": "In our tests on 40 insulators, half of 110 measured Raman lines were met within 1.4%, and nine in ten within 7%; the line of largest area was the one that is measured strongest in 8 of 10 crystals (whose spectra we took from memory), and no efficiency was set against a measured one."}, "notes": ["Strongest means of largest area. Widths aren't calculated, and a narrow line may stand taller.", "Only a few kinds of bond are examined in naming a mode's motion, so it may also stretch others.", "The remaining notes are on the crystal's structure and ground state.", "The gap in r²SCAN is typically 20 to 30% too narrow, by our tests."], "caution": "Some of these results are doubtful; see the notes after them.", "values": {"lines_allowed_by_symmetry": 18, "strongest_line_cm-1": 190, "strongest_line_percent_of_area": 24, "strongest_line_efficiency_1e-9_per_cm_per_sr": 13, "total_efficiency_1e-9_per_cm_per_sr": 53, "lines": [{"frequency_cm-1": 94, "symmetry": "T2", "area_percent_of_strongest": "<1", "kinetic_energy_and_motion": "O 63%, Ca 29%"}, {"frequency_cm-1": 155, "symmetry": "T2", "area_percent_of_strongest": 17, "kinetic_energy_and_motion": "S 40%, Ca 36%"}, {"frequency_cm-1": 178, "symmetry": "A1", "area_percent_of_strongest": 29, "kinetic_energy_and_motion": "Ca 59%, O 41%"}, {"frequency_cm-1": 190, "symmetry": "E", "area_percent_of_strongest": 100, "kinetic_energy_and_motion": "Ca 95%"}, {"frequency_cm-1": 225, "symmetry": "T2", "area_percent_of_strongest": 1, "kinetic_energy_and_motion": "O 49%, Ca 34%"}, {"frequency_cm-1": 246, "symmetry": "T2", "area_percent_of_strongest": 39, "kinetic_energy_and_motion": "S 42%, Ca 41%, O 17%"}, {"frequency_cm-1": 269, "symmetry": "E", "area_percent_of_strongest": 5, "kinetic_energy_and_motion": "O 84%, Al 16%"}, {"frequency_cm-1": 278, "symmetry": "A1", "area_percent_of_strongest": 12, "kinetic_energy_and_motion": "O 63%, Ca 37%"}, {"frequency_cm-1": 313, "symmetry": "T2", "area_percent_of_strongest": 39, "kinetic_energy_and_motion": "O 66%, Al 17%, Ca 16%"}, {"frequency_cm-1": 415, "symmetry": "T2", "area_percent_of_strongest": "<1", "kinetic_energy_and_motion": "O 53%, Al 43%"}, {"frequency_cm-1": 436, "symmetry": "T2", "area_percent_of_strongest": 4, "kinetic_energy_and_motion": "O 59%, Al 30%"}, {"frequency_cm-1": 477, "symmetry": "E", "area_percent_of_strongest": 12, "kinetic_energy_and_motion": "O 63%, Al 32%"}, {"frequency_cm-1": 517, "symmetry": "A1", "area_percent_of_strongest": 81, "kinetic_energy_and_motion": "O 96%"}, {"frequency_cm-1": 564, "symmetry": "E", "area_percent_of_strongest": 40, "kinetic_energy_and_motion": "O 62%, Al 38%"}, {"frequency_cm-1": 660, "symmetry": "T2", "area_percent_of_strongest": 3, "kinetic_energy_and_motion": "Al 66%, O 34%; stretches Al–O"}, {"frequency_cm-1": 702, "symmetry": "T2", "area_percent_of_strongest": 22, "kinetic_energy_and_motion": "Al 62%, O 38%; stretches Al–O"}, {"frequency_cm-1": 831, "symmetry": "T2", "area_percent_of_strongest": 6, "kinetic_energy_and_motion": "O 73%, Al 27%; stretches Al–O"}, {"frequency_cm-1": 874, "symmetry": "E", "area_percent_of_strongest": "<1", "kinetic_energy_and_motion": "O 86%; stretches Al–O"}], "optical_modes_by_where_symmetry_allows_them": {"Raman": "3A1 + 5E", "Raman and infrared": "10T2", "neither Raman nor infrared": "2A2 + 7T1"}, "mean_electronic_permittivity": 2.67}, "structure": {"cell": {"a": 9.023}, "sites": [["Ca", "8c", 0.1777, 0.1777, 0.1777], ["Al", "12d", 0.25, 0.5, 0], ["O", "24g", 0.1461, 0.1461, 0.4253], ["S", "2a", 0, 0, 0]], "relaxed_in": "r²SCAN", "starting_structure": "a calculated one from the Materials Project"}, "ground_state": {"method": "r²SCAN", "program": "dft", "energy_above_hull_meV_per_atom": 11, "magnetic_order": "none"}, "notes_on_the_results": {"notes": ["The line at 517 cm⁻¹ is 81% as strong as the strongest, so a small error could make them change places.", "Polar modes are given at their transverse frequencies, with only the Raman area that is scattered within about 15 cm⁻¹ of those. Their longitudinal and oblique waves scatter at other frequencies, up to 910 cm⁻¹, and are left out of the lines, the total and the shares.", "A separate calculation of its harmonic spectrum, by frozen waves, found no imaginary mode at its own wavevectors."]}, "run_times": {"this_property": ["r²SCAN DFPT Γ-point phonons, permittivity and Born charges with their ground state (23 atoms, 3×3×3 k-mesh, further k-points of its own for the field's response): 42 s on 16 vCPUs (AMD EPYC).", "r²SCAN DFPT Raman tensors and χ⁽²⁾ with their ground state (23 atoms, 2×2×2 k-mesh, 3×3×3 k-mesh for the density and further k-points of its own for the field's response): 33 s on 16 vCPUs (AMD EPYC).", "Together these used 20 vCPU-minutes."]}}